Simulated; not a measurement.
{"formula": "Tl2Mn2TiTe6", "space_group": "C2/m", "property": "orbital make-up of the electronic states", "method": {"name": "r²SCAN+rVV10, with Löwdin's projections of the states", "program": "our DFT code", "known_error": "In our tests on 61 crystals, our DFT code and VASP agreed within 0.05 eV on a centre and 1 point on a share nine times in ten, but another choice of orbitals often changes a share by 10 to 60% of itself, and typically moves a centre by 0.1 eV, or by 0.3 for an early metal's d and 0.7 for a metal's p."}, "notes": ["Our DFT code projects the states on free atoms' orbitals, made orthogonal by Löwdin's method, and our own script averages over energy, so counts and shares are approximate.", "A shell's centre is the mean energy of the middle 80% of its filled states, over all its element's atoms, and its marks are the means around their 10% and 90% points. Its count includes its share of the bonds, so a formally empty shell has one too.", "Energies are from the Fermi level, and states are counted down to −12 eV, or −17 for Tl 6s, Tl 6p, Ti 3d, Te 5s and Te 5p. A shell may have gaps between its marks, so its centre is a mean and needn't be a level. Weight in a distant band can pull a mark far out, and the centre too.", "Densities of states are of both spins, and are converged to about 5%, except beside narrow peaks and in dips. Those at the Fermi level are averaged over about 0.1 eV, so beside a steep edge they take in its tail.", "The rest of the states lies in shells that aren't named, such as most elements' outer s, or in no orbital, as between the atoms. Most metals' empty p shells aren't projected on, so their neighbours' counts and shares take in part of that weight.", "These states are calculated without spin–orbit coupling, which would split Te 5p and Tl 6p.", "The remaining notes are on the crystal's structure and ground state.", "r²SCAN+rVV10 can give a metal moments that are too large, or that the real one lacks, and can choose the wrong order."], "values": {"filled_shells": {"Tl 6s": {"electrons_per_atom": 1.8, "centre_eV": -5.26, "lower_mark_eV": -7.1, "upper_mark_eV": -1.5}, "Tl 6p": {"electrons_per_atom": 1.2, "centre_eV": null, "lower_mark_eV": null, "upper_mark_eV": -0.9}, "Mn 3d": {"electrons_per_atom": 5.4, "centre_eV": -3.44, "lower_mark_eV": -4.3, "upper_mark_eV": -1.7}, "Ti 3d": {"electrons_per_atom": 2.7, "centre_eV": -2.22, "lower_mark_eV": -5.5, "upper_mark_eV": -0.4}, "Te 5s": {"electrons_per_atom": 1.8, "centre_eV": -11.17, "lower_mark_eV": -12.1, "upper_mark_eV": -8.5}, "Te 5p": {"electrons_per_atom": 4.5, "centre_eV": -2.67, "lower_mark_eV": -4.9, "upper_mark_eV": -0.8}}, "states_at_the_fermi_level_per_eV_per_atom": 0.42, "mean_states_per_eV_per_atom_in_ranges_from_the_fermi_level": {"−1.5 to 0 eV": 0.49, "−0.3 to 0 eV": 0.47, "0 to 0.3 eV": 0.37, "0 to 1.5 eV": 0.49}, "shares_at_the_fermi_level_percent": {"Te 5p": 58, "Ti 3d": 17, "Mn 3d": 11, "Tl 6p": 5, "Tl 6s": 4, "Te 5s": 2, "the rest": 3}, "states_at_the_fermi_level_per_eV_per_atom_of_its_element": {"Tl 6s": 0.082, "Tl 6p": 0.13, "Mn 3d": 0.26, "Ti 3d": 0.8, "Te 5s": 0.013, "Te 5p": 0.45}}, "structure": {"cell": {"a": 6.995, "b": 12.016, "c": 8.19, "beta": 106.33}, "sites": [["Tl", "4g", 0, 0.1623, 0], ["Mn", "4h", 0, 0.3275, 0.5], ["Ti", "2c", 0, 0, 0.5], ["Te", "4i", 0.2713, 0, 0.3058], ["Te", "8j", 0.2344, 0.1632, 0.7017]], "relaxed_in": "r²SCAN+rVV10", "starting_structure": "a calculated one from the Alexandria database"}, "ground_state": {"method": "r²SCAN+rVV10", "program": "our DFT code", "energy_above_hull_meV_per_atom": 47, "magnetic_order": "ferromagnetic"}, "notes_on_the_results": {"notes": ["Part of Tl 6p lies far down, among the s bands, which pull its lower mark down to −11.4 eV, and can pull its centre too, which comes out at −4.80 eV, so neither is given as a value.", "Within 1.5 eV of the Fermi level the density of states, per eV and atom and averaged over about 0.1 eV, is highest (1.13) at +1.00 eV. It stays above half of that from +0.68 to +1.18 eV. Within 1.5 eV of the Fermi level it is lowest (0.046) at +1.35 eV."]}, "run_times": {"this_property": ["Our DFT code, r²SCAN+rVV10 single point with density of states (11 atoms, 180 k-points, 1,089-point k-mesh for the density of states, spin-polarised): 4.2 min on 16 vCPUs (Intel Xeon)."]}}